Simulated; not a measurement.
{"formula": "V2CrIr2CuAl2", "space_group": "P-4m2", "property": "magnetic moments under pressure", "method": {"name": "r²SCAN, from cells of slightly less and more volume with the shape and atoms relaxed, at 0 K", "program": "dft", "known_error": "In our tests of r²SCAN on three strongly magnetic metals, the net moment's fall with pressure was within 12% of the measured one in two of them, but three times too small in YFe₂, and in 29 crystals whose d ln m/d ln V was 1 or more, another meta-GGA found no magnetic order in half, and typically differed by a factor of two in the rest."}, "notes": ["The values leave out spin–orbit coupling.", "The remaining notes are on the crystal's structure and ground state.", "r²SCAN puts the magnetic metals Cr, Fe and Co too low in energy beside many of their compounds, so one that has been made can seem unstable, most of all where that element is among its competing phases.", "r²SCAN can give a metal moments that are too large, or that the real one lacks, and can choose the wrong order."], "structure": {"cell": {"a": 4.192, "c": 6.04}, "sites": [["V", "2g", 0, 0.5, 0.2375], ["Cr", "1a", 0, 0, 0], ["Ir", "1b", 0.5, 0.5, 0], ["Ir", "1d", 0, 0, 0.5], ["Cu", "1c", 0.5, 0.5, 0.5], ["Al", "2g", 0, 0.5, 0.7407]], "relaxed_in": "r²SCAN", "starting_structure": "a calculated one from the Open Quantum Materials Database"}, "values": {"log_moment_slope_with_log_volume": 5.01, "hydrostatic_bulk_modulus_GPa": 197}, "ground_state": {"method": "r²SCAN", "program": "dft", "energy_above_hull_meV_per_atom": 62, "magnetic_order": "antiferromagnetic"}, "notes_on_the_results": {"notes": ["With 2% less and more volume (steps of 0.02 in ln V), and the shape and atoms relaxed, in the same magnetic order, the pressure changes by +4.14 and −3.76 GPa, which is a bulk modulus of 197 GPa. Each 1% of volume changes a by 0.31% and c by 0.37%.", "The integral of the spin density's size, which is 0.50 μB per atom, changes by −10.25% when squeezed and by +9.78% when stretched, so d ln m/d ln V is 5.01."]}, "run_times": {"this_property": ["r²SCAN relaxation in a fixed cell, 5 runs (16 atoms, 392 k-points, spin-polarised): from 33 s (1 step) to 50 s (4 steps) on 16 vCPUs (AMD EPYC), summing to 3.6 min."]}}